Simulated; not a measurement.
{"formula": "Cs3Rb3MgCl8", "space_group": "R-3m", "property": "electric field gradients and quadrupole couplings", "method": {"name": "r²SCAN+rVV10", "program": "dft", "known_error": "In our tests on 74 crystals, 83 quadrupole couplings of various elements lay typically 10% from the measured ones, and within 25% four times in five, though small ones can be far off."}, "notes": ["The gradients are for atoms at rest. Vzz is the tensor's principal value of largest size. A coupling is the size of eQVzz/h, for the isotope's tabulated quadrupole moment Q (Stone, IAEA, INDC(NDS)-0833, 2021). A site's number counts its element's sites in the structure's order.", "The remaining notes are on the crystal's structure and ground state.", "The gap of a halide in r²SCAN+rVV10 is typically 25 to 35% too narrow, by our tests."], "caution": "Some of these results are doubtful; see the notes after them.", "structure": {"cell": {"a": 9.154, "c": 23.53}, "sites": [["Cs", "9d", 0.5, 0, 0.5], ["Rb", "9e", 0.5, 0, 0], ["Mg", "3a", 0, 0, 0], ["Cl", "6c", 0, 0, 0.256], ["Cl", "18h", 0.1329, 0.8671, 0.0625]], "relaxed_in": "r²SCAN+rVV10", "starting_structure": "a calculated one from the Alexandria database"}, "values": {"sites": {"Cs": {"Vzz_1e21_V_per_m2": -9.25, "asymmetry": 0.93, "isotope": "133Cs", "quadrupole_coupling_size_MHz": 0.767, "highest_NQR_line_MHz": 0.149}, "Rb": {"Vzz_1e21_V_per_m2": 4.72, "asymmetry": 0.49, "isotope": "87Rb", "quadrupole_coupling_size_MHz": 15.2, "highest_NQR_line_MHz": 7.93}, "Mg": {"Vzz_1e21_V_per_m2": 0.049, "asymmetry": 0.0, "isotope": "25Mg", "quadrupole_coupling_size_MHz": 0.235, "highest_NQR_line_MHz": 0.07}, "Cl1": {"Vzz_1e21_V_per_m2": 0.3, "asymmetry": 0.0, "Vzz_axis": "along c", "isotope": "35Cl", "quadrupole_coupling_size_MHz": 0.584, "highest_NQR_line_MHz": 0.292}, "Cl2": {"Vzz_1e21_V_per_m2": 4.47, "asymmetry": 0.07, "Vzz_axis": "towards a neighbouring Mg", "isotope": "35Cl", "quadrupole_coupling_size_MHz": 8.82, "highest_NQR_line_MHz": 4.41}}}, "ground_state": {"method": "r²SCAN+rVV10", "program": "dft", "energy_above_hull_meV_per_atom": 60, "magnetic_order": "none"}, "notes_on_the_results": {"notes": ["By Löwdin's projections, Cl1's p orbital along the axis of Vzz holds 1.88 electrons, and the two across it 1.88 each on average; Cl2's p orbital along the axis of Vzz holds 1.89 electrons, and the two across it 1.90 each on average. These counts move charge from anions to cations, so they compare only between sites with like neighbours, and to about 0.03 electron. In our tests an imbalance of under 0.2 electron followed the gradient poorly.", "Where the asymmetry is near 1, Vzz's sign and axis say little."]}, "run_times": {"this_property": ["r²SCAN+rVV10 single point with electric field gradients (15 atoms, 4×4×4 k-mesh): 42 s on 4 vCPUs (Intel Xeon).", "r²SCAN+rVV10 single point (15 atoms, 4×4×4 k-mesh): 52 s on 4 vCPUs (Intel Xeon).", "Together these used 6.3 vCPU-minutes."]}}